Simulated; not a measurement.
{"formula": "LaHgO2Cl", "space_group": "P2_1/m", "property": "relaxed structure and formation energy", "method": {"name": "r²SCAN", "program": "dft", "known_error": "On oxides and halides in our tests, it missed measured formation enthalpies by 0.07 eV per atom and volumes by 1% on average. Its competing phases and elements may have used any of our builds. Put on one zero, their energies agreed within 0.13 meV per atom in nine of ten, but about one magnetic run in fifty ended in another state."}, "notes": ["A learned potential took the relaxation's first steps, and DFT finished it. No distortion of lower symmetry was looked for, except any that an order of spins or orbitals brings, so the crystal may be unstable against one.", "The values with spin–orbit coupling rest on a further run, with no atom moved. All the others leave it out.", "The hull is built from a list of measured and predicted phases of these elements, in the same method. Most of those were relaxed by a learned potential and then loosely by DFT, which in a few left the potential's cell as it was.", "A label such as O1 counts that element's sites, in the structure's order.", "Our list of phases has no other structure of this formula, so none was compared.", "The gap in r²SCAN is typically 20 to 30% too narrow, by our tests."], "structure": {"cell": {"a": 6.777, "b": 3.799, "c": 7.68, "beta": 98.35}, "sites": [["La", "2e", 0.1276, 0.25, 0.2179], ["Hg", "2e", 0.3748, 0.25, 0.8413], ["O", "2e", 0.0874, 0.25, 0.8841], ["O", "2e", 0.6677, 0.25, 0.8347], ["Cl", "2e", 0.7818, 0.25, 0.4572]], "relaxed_in": "r²SCAN", "before_relaxation": {"source": "a calculated one from the Alexandria database", "space_group": "P2_1/m", "cell": {"a": 6.862, "b": 3.818, "c": 7.745, "beta": 98.02}, "sites": [["La", "2e", 0.127, 0.25, 0.2153], ["Hg", "2e", 0.3732, 0.25, 0.8337], ["O", "2e", 0.0853, 0.25, 0.8847], ["O", "2e", 0.6691, 0.25, 0.831], ["Cl", "2e", 0.7864, 0.25, 0.4571]]}}, "values": {"formation_energy_eV_per_atom": -2.245, "energy_above_hull_meV_per_atom": 23, "cohesive_energy_eV_per_atom": 4.52, "band_gap_eV": 3.21, "gap_is_direct": false, "least_direct_gap_eV": 3.49, "density_g_per_cm3": 6.91, "volume_Å3_per_atom": 19.56, "magnetic_order": "none", "formation_energy_with_spin_orbit_eV_per_atom": -2.25, "band_gap_with_spin_orbit_eV": 3.22, "least_direct_gap_with_spin_orbit_eV": 3.49, "dimensions_of_bonding": 3, "is_polar": false, "nearest_neighbours_Å": {"Hg–O": 1.99, "La–O": 2.42, "Hg–Cl": 3.05}, "neighbours": {"La": "5 O (2 at 2.42, 2 at 2.45 and 1 at 2.54 Å) and 3 Cl (2 at 3.13 and 1 at 3.18 Å)", "Hg": "2 O at 1.99 and 2.02 Å (172° apart) and 2 Cl at 3.05 Å [HgO₂Cl₂, with angles of 77, 83, 103 and 172°]", "O1": "1 Hg at 2.02 Å and 3 La (2 at 2.45 and 1 at 2.54 Å)", "O2": "1 Hg at 1.99 Å and 2 La at 2.42 Å", "Cl": "2 Hg at 3.05 Å and 3 La (2 at 3.13 and 1 at 3.18 Å)"}, "shortest_distances_of_other_pairs_Å": {"Hg–Hg": 3.35, "La–Hg": 3.55, "La–La": 3.8}, "lowest_mixture_of_other_formulas": [{"formula": "LaOCl", "space_group": "P4/nmm", "share_of_atoms": 0.6, "formation_energy_eV_per_atom": -3.51, "structure_is_from": "the Materials Project"}, {"formula": "HgO", "space_group": "Pnma", "share_of_atoms": 0.4, "formation_energy_eV_per_atom": -0.403, "structure_is_from": "the Materials Project"}], "energy_above_that_mixture_meV_per_atom": 23}, "notes_on_the_results": {"notes": ["Through its 5 O and 3 Cl, La shares faces with 2 La, edges with 4 La and 3 Hg, and corners with 5 Hg. Through its 2 O and 2 Cl, Hg shares edges with 3 La, and corners with 5 La and 2 Hg (Hg–Cl–Hg 77°).", "The formation energy is relative to double hcp La, solid Hg, O₂ molecules and Cl₂ molecules.", "No moments survive from a start with parallel spins.", "The band gap is indirect, from a point near k = (0.5, 0.2, −0.49) to Γ. The least direct gap lies at a point near k = (0.03, 0, −0.16). Here k is in the reciprocal axes of the conventional cell."]}, "run_times": {"relaxation_and_ground_state": ["The learned potential PET-MAD, first guess at the structure, which DFT may not use (10 atoms): 12 s on 4 vCPUs (AMD EPYC).", "r²SCAN single point, 3 runs (10 atoms): from 12 s (36 k-points) to 21 s (200 k-points) on 4 vCPUs (Intel Xeon), summing to 46 s.", "r²SCAN relaxation (10 atoms, 48 k-points, 5 steps): 29 s on 4 vCPUs (Intel Xeon).", "r²SCAN single point with band energies (10 atoms, 48 k-points, bands at 118 k-points): 8 s on 16 vCPUs (Intel Xeon).", "r²SCAN single point with band energies, 2 runs (10 atoms, 48 k-points): 13 s (bands at 25 k-points) and 17 s (bands at 30 k-points) on 4 vCPUs (Intel Xeon).", "r²SCAN+SOC single point with band energies (10 atoms, 36 k-points, bands at 15 k-points): 11 s on 16 vCPUs (Intel Xeon).", "Together these used 13 vCPU-minutes."]}}